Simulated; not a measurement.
{"formula": "Cs2Mn3I8", "space_group": "C2/m", "property": "altermagnetism and spin splitting", "method": {"name": "r²SCAN+U+rVV10 (U = 1.7 eV on Mn)", "program": "dft", "known_error": "Its classing of a given order agreed with a second analysis for all 137 antiferromagnets in our tests, so it is as sure as the calculated order and structure."}, "notes": ["The values leave out spin–orbit coupling.", "The remaining notes are on the crystal's structure and ground state.", "In our tests on five chlorides and bromides, the gap in r²SCAN with a U was up to 1.5 eV too narrow.", "With spin–orbit coupling a gap in r²SCAN+U+rVV10 is usually too narrow, so it needn't be nearer the real one than the gap without.", "r²SCAN+U+rVV10 can choose the wrong magnetic order, or give one to a crystal that really has none."], "caution": "The crystal's structure or ground state is in some doubt; see the notes after the results.", "structure": {"cell": {"a": 18.382, "b": 8.534, "c": 7.446, "beta": 106.23}, "sites": [["Cs", "4i", 0.2557, 0, 0.8296], ["Mn", "2a", 0, 0, 0], ["Mn", "4h", 0, 0.2598, 0.5], ["I", "4i", 0.093, 0, 0.3928], ["I", "4i", 0.3998, 0, 0.5625], ["I", "8j", 0.0889, 0.2415, 0.8884]], "relaxed_in": "r²SCAN+U+rVV10 (U = 1.7 eV on Mn)", "starting_structure": "a guess, made by putting other elements into a known structure and scaling its cell"}, "values": {"is_altermagnet": false, "largest_spin_moment_within_a_sphere_μB": 4.62}, "ground_state": {"method": "r²SCAN+U+rVV10", "program": "dft", "energy_above_hull_meV_per_atom": 70, "magnetic_order": "antiferromagnetic"}, "notes_on_the_results": {"notes": ["In the calculated order, spins are opposed in all of the Mn2–Mn2 pairs at 4.10 Å and in none of the Mn1–Mn2 pairs at 4.33 Å. An element's sites are numbered as they come in the structure. The real crystal's pattern can be another.", "It isn't an altermagnet, since a translation takes one spin's atoms to the other's, which makes the two spins' bands the same at every k-point. None of the orders that were searched is one.", "The remaining notes are on the crystal's structure and ground state.", "The ground state's band edges weren't searched for again with spin–orbit coupling, so its gap with that may be too wide."]}}